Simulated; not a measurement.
{"formula": "Nd5Si3C", "space_group": "P6_3/mcm", "property": "electric field gradients and quadrupole couplings", "method": {"name": "r²SCAN", "program": "our DFT code", "known_error": "In our tests on 74 crystals, 83 quadrupole couplings of various elements lay typically 10% from the measured ones, and within 25% four times in five, though small ones can be far off."}, "notes": ["The gradients are for atoms at rest. Vzz is the tensor's principal value of largest size. A site's number counts its element's sites in the structure's order.", "In our tests on five metals of lanthanides with 4f in the core, each relaxed in both codes, our DFT code's and VASP's gradients at atoms other than the lanthanide and Pt differed by up to a quarter, and small ones and their asymmetries by more.", "The remaining notes are on the crystal's structure and ground state.", "Nd is calculated as trivalent, with its 4f electrons held in the core, so their moment and levels are left out. Its PAW file is pslibrary's, regenerated with an added f projector that was set by agreement with VASP."], "caution": "Some of these results are doubtful; see the notes after them.", "values": {"sites": {"Nd1": {"Vzz_1e21_V_per_m2": null}, "Nd2": {"Vzz_1e21_V_per_m2": null}, "Si": {"Vzz_1e21_V_per_m2": 4.01, "asymmetry": 0.14}, "C": {"Vzz_1e21_V_per_m2": -1.3, "asymmetry": 0.0, "Vzz_axis": "along c"}}}, "structure": {"cell": {"a": 8.779, "c": 6.798}, "sites": [["Nd", "4d", "1/3", "2/3", 0], ["Nd", "6g", 0.2227, 0, 0.25], ["Si", "6g", 0.5875, 0, 0.25], ["C", "2b", 0, 0, 0]], "relaxed_in": "r²SCAN", "starting_structure": "a calculated one from the Materials Project"}, "ground_state": {"method": "r²SCAN", "program": "our DFT code", "energy_above_hull_meV_per_atom": 90, "magnetic_order_without_4f_moments": "none"}, "notes_on_the_results": {"notes": ["In 10²¹ V/m², Vzz comes out as −0.23 (asymmetry 0.00) at Nd1 and −12.1 (asymmetry 0.06) at Nd2. That isn't given as a value, since the 4f electrons are frozen as a round shell, which leaves out their own gradient.", "By Löwdin's projections, C's p orbital along the axis of Vzz holds 1.14 electrons, and the two across it 1.08 each on average. These counts move charge from anions to cations, so they compare only between sites with like neighbours, and to about 0.03 electron. In our tests an imbalance of under 0.2 electron followed the gradient poorly.", "At Si, a coarser mesh of k-points may change the gradient by up to a quarter, or by 0.04 × 10²¹ V/m² where it is small."]}, "run_times": {"this_property": ["Our DFT code, r²SCAN single point with electric field gradients, 2 runs (18 atoms): 10 s (288 k-points) and 15 s (640 k-points) on 16 vCPUs (AMD EPYC).", "Our DFT code, r²SCAN single point (18 atoms, 288 k-points): 16 s on 16 vCPUs (AMD EPYC).", "Together these used 11 vCPU-minutes."]}}